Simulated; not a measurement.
{"material": "amorphous Al₂O₃ on Ga₂AsSb", "family": "amorphous insulators on silicon, germanium and other cubic channels", "design": {"channel": "Ga2AsSb", "host": "Al", "guest": null, "share": 0.2, "nitrogen": 0}, "what": "one periodic stack of amorphous Al₂O₃ and Ga₂AsSb(001), with two interfaces", "formula": "Al68Ga48As20O114Sb20", "method": "A stack is periodic, with two abrupt interfaces on Ga₂AsSb(001), and has no native oxide, interlayer, hydrogen or fixed charge. Both of the channel's faces end in Ga. The insulator has just enough extra anions to take the electrons of the faces' cut bonds. The channel is an unstrained, ordered cell of eight atoms, and not a random alloy. The insulator was melted and quenched between the faces by the learned potential PET-MAD, with every mass set to 25 u, under restraints that keep the channel whole, its back bonds free of anions, the anions apart and the film unpolarised. Then r²SCAN relaxed it for up to about eight steps at one k-point, with the channel's inner planes held, and lined up the two sides by the potentials at their atoms. The insulator's edges are medians over 6 cells of the glass alone, which PET-MAD quenched and r²SCAN relaxed. They are from PBE0 with 1/ε∞ of exact exchange, in one snapshot of PET-MAD's zero-point and 300 K vibrations. The channel's edges are HSE06's at r²SCAN's lattice, with the valence edge raised as spin–orbit coupling raises r²SCAN's. The code is our DFT code, but for the channel's lattice and spin–orbit shift and the glass's ε∞, which are VASP's.", "check_against_measurements": {"summary": "This method failed its check, against internal photoemission from one group on 12 channels and photoemission from seven groups on silicon. Between channels, a change in the insulator's conduction edge over the channel's valence edge was 0.68 eV off (root mean square), where 0.5 was allowed and predicting no change gives 0.70. A change of insulator was 0.69 eV off for electrons, against 0.64, and 0.87 for holes, against 0.92. Without silica, both were about twice as far off as predicting no change. Against internal photoemission, the conduction edges of insulators other than silica lay 0.5 eV too low on silicon, on average, and 0.5 eV too high on germanium. Barriers for holes were 0.7 eV too high on average, and Al₂O₃'s and HfO₂'s on silicon 0.9 to 2.3 eV too high. Nine of the alloy channels weren't compared, SiGe among them. The channel's gap, which the barrier for electrons subtracts, is unchecked, as are the density, the permittivity and the bonds.", "properties": {}}, "caveats": ["The potential feels no long-range field, and it sets where the ions near the interface end up, and so the interface's dipole. Melting eight pairs again in r²SCAN moved their mean barriers by up to 0.7 eV, and the standard errors leave that out.", "A stack has a gap if r²SCAN gives it over 0.3 eV at its one k-point. The others are averaged in, and the mean is unsound if they are the majority.", "By our own rule, a cell is partly crystallised if its cations' strongest Bragg peak is over half a perfect crystal's. Glassy ones have 0.15 to 0.4 of it, and some lie between.", "The hybrid's gaps of these glasses can miss those of real films by about 2 eV either way. Silica's is 9.9 eV against a measured 8.9 (Afanas'ev and Stesmans, 2000)."], "this_stack": {"electron_barrier_ev": 3.082, "hole_barrier_ev": 3.763, "r2scan_gap_at_one_k_point_ev": 1.239}, "mean_of_all_stacks": {"electron_barrier_ev": 2.647, "hole_barrier_ev": 4.198, "percent_with_a_gap": 100.0}, "partly_crystallised": false, "strongest_bragg_peak_of_the_cations": 0.145, "mean_atom_of_the_channel_faces": {"bonds_to_insulator_anions": 1.938, "bonds_to_insulator_cations": 0.25, "bonds_along_the_face": 0.0, "share_with_under_four_bonds": 0.188}, "largest_force_left_ev_angstrom": 0.113, "quench_ps": 14.1, "structure_from_learned_potential": {"lattice_angstrom": [[11.814, 0.0, 0.0], [0.0, 11.814, 0.0], [0.0, 0.0, 31.752]], "sites_fractional": [["Ga", 0.9846, 0.9603, 0.4521], ["Ga", 0.2303, 0.2802, 0.4618], ["Ga", 0.9638, 0.4881, 0.4687], ["Ga", 0.2906, 0.7452, 0.4764], ["Ga", 0.5472, 0.0457, 0.4751], ["Ga", 0.764, 0.2614, 0.4551], ["Ga", 0.4499, 0.4658, 0.4721], ["Ga", 0.7595, 0.7895, 0.4671], ["As", 0.1115, 0.3909, 0.4143], ["Sb", 0.3769, 0.1323, 0.4276], ["As", 0.1395, 0.8574, 0.422], ["Sb", 0.3807, 0.6203, 0.4184], ["As", 0.6165, 0.3771, 0.4205], ["Sb", 0.8864, 0.1231, 0.4124], ["As", 0.6238, 0.8939, 0.4229], ["Sb", 0.8623, 0.6329, 0.4201], ["Ga", 0.0177, 0.2556, 0.3692], ["Ga", 0.2457, 0.0015, 0.3767], ["Ga", 0.0108, 0.7484, 0.3735], ["Ga", 0.2386, 0.5029, 0.371], ["Ga", 0.5068, 0.2471, 0.3742], ["Ga", 0.7394, 0.0004, 0.371], ["Ga", 0.5139, 0.7551, 0.374], ["Ga", 0.7337, 0.4999, 0.3732], ["As", 0.125, 0.125, 0.3256], ["Sb", 0.375, 0.375, 0.3256], ["As", 0.125, 0.625, 0.3256], ["Sb", 0.375, 0.875, 0.3256], ["As", 0.625, 0.125, 0.3256], ["Sb", 0.875, 0.375, 0.3256], ["As", 0.625, 0.625, 0.3256], ["Sb", 0.875, 0.875, 0.3256], ["Ga", 0.0087, 0.0, 0.279], ["Ga", 0.2413, 0.25, 0.279], ["Ga", 0.0087, 0.5, 0.279], ["Ga", 0.2413, 0.75, 0.279], ["Ga", 0.5087, 0.0, 0.279], ["Ga", 0.7413, 0.25, 0.279], ["Ga", 0.5087, 0.5, 0.279], ["Ga", 0.7413, 0.75, 0.279], ["As", 0.125, 0.375, 0.2325], ["Sb", 0.375, 0.125, 0.2325], ["As", 0.125, 0.875, 0.2325], ["Sb", 0.375, 0.625, 0.2325], ["As", 0.625, 0.375, 0.2325], ["Sb", 0.875, 0.125, 0.2325], ["As", 0.625, 0.875, 0.2325], ["Sb", 0.875, 0.625, 0.2325], ["Ga", 0.0087, 0.25, 0.186], ["Ga", 0.2413, 0.0, 0.186], ["Ga", 0.0087, 0.75, 0.186], ["Ga", 0.2413, 0.5, 0.186], ["Ga", 0.5087, 0.25, 0.186], ["Ga", 0.7413, 0.0, 0.186], ["Ga", 0.5087, 0.75, 0.186], ["Ga", 0.7413, 0.5, 0.186], ["As", 0.125, 0.125, 0.1395], ["Sb", 0.375, 0.375, 0.1395], ["As", 0.125, 0.625, 0.1395], ["Sb", 0.375, 0.875, 0.1395], ["As", 0.625, 0.125, 0.1395], ["Sb", 0.875, 0.375, 0.1395], ["As", 0.625, 0.625, 0.1395], ["Sb", 0.875, 0.875, 0.1395], ["Ga", 0.0066, 0.0028, 0.0959], ["Ga", 0.2446, 0.2465, 0.0928], ["Ga", 0.0133, 0.5008, 0.0912], ["Ga", 0.2453, 0.7432, 0.0929], ["Ga", 0.5135, 0.0011, 0.0923], ["Ga", 0.742, 0.2427, 0.0931], ["Ga", 0.5077, 0.5068, 0.0934], ["Ga", 0.7469, 0.7411, 0.0915], ["As", 0.1376, 0.3744, 0.0444], ["Sb", 0.3804, 0.1278, 0.0443], ["As", 0.1162, 0.8719, 0.0527], ["Sb", 0.382, 0.6302, 0.042], ["As", 0.6258, 0.3762, 0.0519], ["Sb", 0.8746, 0.1108, 0.0451], ["As", 0.6383, 0.8774, 0.0465], ["Sb", 0.8843, 0.6227, 0.041], ["Ga", 0.9982, 0.2585, 0.0066], ["Ga", 0.2352, 0.9883, 0.0108], ["Ga", 0.015, 0.7659, 0.9964], ["Ga", 0.2811, 0.4718, 0.9961], ["Ga", 0.4921, 0.2867, 0.0019], ["Ga", 0.7806, 0.9566, 0.9941], ["Ga", 0.5156, 0.7763, 0.9986], ["Ga", 0.7767, 0.4517, 0.0056], ["O", 0.7159, 0.715, 0.8051], ["O", 0.6997, 0.0084, 0.9485], ["Al", 0.8398, 0.1126, 0.5742], ["O", 0.6658, 0.807, 0.6113], ["O", 0.1481, 0.8191, 0.8418], ["Al", 0.3058, 0.4879, 0.7072], ["Al", 0.5628, 0.5241, 0.8624], ["O", 0.4965, 0.7551, 0.5518], ["O", 0.8468, 0.4303, 0.6905], ["Al", 0.0946, 0.4593, 0.7912], ["O", 0.3747, 0.1978, 0.8286], ["O", 0.3781, 0.9988, 0.5847], ["Al", 0.5995, 0.4599, 0.557], ["Al", 0.6526, 0.7737, 0.8512], ["Al", 0.7698, 0.802, 0.6498], ["O", 0.1245, 0.7423, 0.6312], ["Al", 0.3679, 0.9652, 0.9334], ["Al", 0.9684, 0.9758, 0.619], ["O", 0.2633, 0.5213, 0.9415], ["Al", 0.6524, 0.3554, 0.9269], ["O", 0.6614, 0.5838, 0.5791], ["O", 0.7301, 0.8308, 0.8971], ["O", 0.2927, 0.5376, 0.7602], ["O", 0.8968, 0.1515, 0.5271], ["O", 0.613, 0.5795, 0.7472], ["O", 0.0181, 0.2109, 0.9508], ["Al", 0.7054, 0.9772, 0.8868], ["Al", 0.3567, 0.0502, 0.8302], ["Al", 0.5601, 0.6244, 0.6985], ["O", 0.578, 0.37, 0.6013], ["Al", 0.9719, 0.7096, 0.623], ["O", 0.6843, 0.3433, 0.747], ["Al", 0.5909, 0.9981, 0.7931], ["O", 0.9073, 0.6184, 0.8468], ["Al", 0.0986, 0.3384, 0.6976], ["O", 0.4438, 0.0043, 0.7896], ["O", 0.6686, 0.6259, 0.878], ["O", 0.2917, 0.6281, 0.5208], ["Al", 0.9812, 0.8732, 0.7555], ["Al", 0.638, 0.7317, 0.5667], ["O", 0.3394, 0.4112, 0.867], ["Al", 0.2659, 0.2918, 0.8494], ["O", 0.2521, 0.3405, 0.7068], ["O", 0.2976, 0.9259, 0.7356], ["O", 0.9697, 0.4427, 0.9198], ["O", 0.4243, 0.8323, 0.9532], ["O", 0.1261, 0.2226, 0.497], ["Al", 0.7884, 0.1802, 0.8713], ["O", 0.4741, 0.3813, 0.787], ["O", 0.1077, 0.9628, 0.6063], ["O", 0.6008, 0.2487, 0.9618], ["O", 0.8651, 0.9656, 0.5749], ["Al", 0.0502, 0.4256, 0.5962], ["O", 0.9925, 0.2271, 0.7013], ["O", 0.2997, 0.7944, 0.5749], ["Al", 0.4058, 0.0171, 0.641], ["Al", 0.1459, 0.6511, 0.6726], ["O", 0.9192, 0.1289, 0.6227], ["O", 0.696, 0.4799, 0.9548], ["O", 0.0073, 0.6299, 0.6882], ["O", 0.2185, 0.378, 0.8064], ["O", 0.0166, 0.5699, 0.5959], ["Al", 0.2105, 0.6717, 0.7648], ["O", 0.7756, 0.2893, 0.91], ["Al", 0.9151, 0.3148, 0.929], ["O", 0.4098, 0.1909, 0.738], ["Al", 0.4617, 0.7204, 0.9169], ["O", 0.8393, 0.035, 0.8745], ["Al", 0.3522, 0.4639, 0.8075], ["O", 0.8916, 0.8563, 0.9695], ["Al", 0.594, 0.8737, 0.7001], ["Al", 0.8611, 0.7936, 0.9189], ["O", 0.1959, 0.4432, 0.5752], ["O", 0.3454, 0.8739, 0.4956], ["O", 0.0564, 0.4453, 0.7355], ["O", 0.4428, 0.5749, 0.8281], ["O", 0.083, 0.5476, 0.5065], ["O", 0.3986, 0.5606, 0.6019], ["O", 0.6502, 0.9291, 0.7501], ["Al", 0.6062, 0.4524, 0.7738], ["O", 0.041, 0.352, 0.6441], ["O", 0.0117, 0.1844, 0.7864], ["O", 0.8927, 0.3437, 0.4832], ["O", 0.8447, 0.587, 0.7595], ["O", 0.4633, 0.0666, 0.9465], ["O", 0.5027, 0.7712, 0.865], ["Al", 0.3763, 0.2565, 0.6844], ["Al", 0.0463, 0.7069, 0.8442], ["O", 0.3139, 0.8882, 0.6512], ["O", 0.5495, 0.3925, 0.8914], ["O", 0.956, 0.8171, 0.8788], ["Al", 0.6971, 0.6182, 0.9321], ["O", 0.9172, 0.8478, 0.6423], ["Al", 0.6415, 0.2314, 0.5329], ["O", 0.8907, 0.8797, 0.487], ["O", 0.7526, 0.2571, 0.6585], ["O", 0.5016, 0.5088, 0.522], ["O", 0.6998, 0.3696, 0.5294], ["O", 0.8466, 0.8201, 0.742], ["Al", 0.7943, 0.9634, 0.7252], ["Al", 0.9485, 0.5673, 0.8973], ["O", 0.3122, 0.7565, 0.7948], ["Al", 0.7063, 0.3731, 0.691], ["O", 0.9843, 0.3515, 0.5551], ["O", 0.6469, 0.121, 0.8851], ["Al", 0.1977, 0.6492, 0.9236], ["Al", 0.3797, 0.7088, 0.8412], ["O", 0.2174, 0.5227, 0.6617], ["Al", 0.908, 0.2618, 0.654], ["O", 0.524, 0.9892, 0.5288], ["Al", 0.3788, 0.6683, 0.5647], ["O", 0.7252, 0.9321, 0.6772], ["Al", 0.2195, 0.4972, 0.5219], ["O", 0.9584, 0.7503, 0.562], ["O", 0.3987, 0.3805, 0.9703], ["Al", 0.7257, 0.2158, 0.7728], ["Al", 0.7483, 0.7061, 0.749], ["O", 0.798, 0.2403, 0.8202], ["O", 0.3121, 0.7103, 0.893], ["O", 0.6429, 0.5074, 0.6633], ["O", 0.1122, 0.8028, 0.7591], ["Al", 0.9864, 0.6131, 0.5439], ["O", 0.0694, 0.018, 0.8846], ["O", 0.8296, 0.6607, 0.6357], ["O", 0.6418, 0.9295, 0.8381], ["Al", 0.9485, 0.2729, 0.8216], ["Al", 0.2084, 0.8586, 0.612], ["O", 0.5998, 0.1537, 0.7907], ["O", 0.705, 0.1757, 0.5795], ["O", 0.8479, 0.6483, 0.931], ["O", 0.2226, 0.0067, 0.8128], ["Al", 0.224, 0.8814, 0.7828], ["Al", 0.9316, 0.5276, 0.7175], ["O", 0.1957, 0.214, 0.8849], ["O", 0.6698, 0.1564, 0.4859], ["Al", 0.1859, 0.9465, 0.8636], ["O", 0.3312, 0.1162, 0.6735], ["O", 0.4768, 0.5729, 0.912], ["O", 0.6752, 0.4825, 0.8215], ["O", 0.0843, 0.6274, 0.8898], ["O", 0.3314, 0.9733, 0.8787], ["O", 0.952, 0.2274, 0.8763], ["O", 0.8726, 0.3403, 0.9864], ["Al", 0.956, 0.1292, 0.7412], ["Al", 0.8416, 0.4106, 0.5453], ["Al", 0.7527, 0.5404, 0.6228], ["O", 0.9569, 0.9901, 0.7209], ["Al", 0.9929, 0.2517, 0.5134], ["O", 0.1331, 0.7151, 0.9669], ["Al", 0.5954, 0.1143, 0.9375], ["O", 0.2482, 0.7007, 0.7093], ["Al", 0.9538, 0.9536, 0.8558], ["Al", 0.343, 0.8188, 0.6984], ["O", 0.5477, 0.3035, 0.6768], ["Al", 0.4814, 0.0957, 0.5669], ["O", 0.4447, 0.5194, 0.6896], ["Al", 0.3944, 0.4501, 0.9168], ["O", 0.1119, 0.6098, 0.8016], ["O", 0.8009, 0.1151, 0.7439], ["Al", 0.6235, 0.2316, 0.6269], ["O", 0.7347, 0.7795, 0.5261], ["Al", 0.5052, 0.4293, 0.6464], ["Al", 0.2921, 0.4674, 0.6166], ["O", 0.4853, 0.9763, 0.6904], ["O", 0.3022, 0.4051, 0.49], ["O", 0.8244, 0.4267, 0.6004], ["O", 0.9615, 0.937, 0.8035], ["Al", 0.071, 0.1607, 0.9013], ["O", 0.2339, 0.9811, 0.9558], ["O", 0.5206, 0.1191, 0.6208], ["O", 0.9775, 0.4132, 0.818], ["O", 0.4811, 0.7592, 0.7012], ["Al", 0.407, 0.8851, 0.5458], ["Al", 0.8638, 0.8501, 0.5415], ["O", 0.8727, 0.5422, 0.5207], ["Al", 0.7926, 0.5826, 0.8145], ["O", 0.6831, 0.7306, 0.6975], ["Al", 0.4683, 0.2296, 0.7858], ["Al", 0.3841, 0.0465, 0.7238], ["O", 0.368, 0.3559, 0.6392], ["O", 0.4976, 0.2182, 0.5385], ["O", 0.5975, 0.708, 0.9561]]}, "structure_after_r2scan": {"lattice_angstrom": [[11.814, 0.0, 0.0], [0.0, 11.814, 0.0], [0.0, 0.0, 31.752]], "sites_fractional": [["Ga", 0.9829, 0.9595, 0.453], ["Ga", 0.2241, 0.2763, 0.4614], ["Ga", 0.9592, 0.4809, 0.4694], ["Ga", 0.2855, 0.7409, 0.477], ["Ga", 0.5406, 0.046, 0.4765], ["Ga", 0.7607, 0.2576, 0.4549], ["Ga", 0.4439, 0.4594, 0.4704], ["Ga", 0.7556, 0.7869, 0.4643], ["As", 0.1086, 0.3892, 0.4135], ["Sb", 0.3733, 0.1311, 0.4281], ["As", 0.1369, 0.8557, 0.422], ["Sb", 0.378, 0.619, 0.4185], ["As", 0.6135, 0.3741, 0.4203], ["Sb", 0.884, 0.1203, 0.4123], ["As", 0.6192, 0.8941, 0.4221], ["Sb", 0.862, 0.6286, 0.4202], ["Ga", 0.015, 0.2527, 0.3692], ["Ga", 0.2441, 0.9996, 0.377], ["Ga", 0.0087, 0.7465, 0.3737], ["Ga", 0.2375, 0.5022, 0.3711], ["Ga", 0.5044, 0.2441, 0.3741], ["Ga", 0.7375, 0.9982, 0.3709], ["Ga", 0.5125, 0.7532, 0.3741], ["Ga", 0.732, 0.4981, 0.3734], ["As", 0.125, 0.125, 0.3256], ["Sb", 0.375, 0.375, 0.3256], ["As", 0.125, 0.625, 0.3256], ["Sb", 0.375, 0.875, 0.3256], ["As", 0.625, 0.125, 0.3256], ["Sb", 0.875, 0.375, 0.3256], ["As", 0.625, 0.625, 0.3256], ["Sb", 0.875, 0.875, 0.3256], ["Ga", 0.0087, 0.0, 0.279], ["Ga", 0.2413, 0.25, 0.279], ["Ga", 0.0087, 0.5, 0.279], ["Ga", 0.2413, 0.75, 0.279], ["Ga", 0.5087, 0.0, 0.279], ["Ga", 0.7413, 0.25, 0.279], ["Ga", 0.5087, 0.5, 0.279], ["Ga", 0.7413, 0.75, 0.279], ["As", 0.125, 0.375, 0.2325], ["Sb", 0.375, 0.125, 0.2325], ["As", 0.125, 0.875, 0.2325], ["Sb", 0.375, 0.625, 0.2325], ["As", 0.625, 0.375, 0.2325], ["Sb", 0.875, 0.125, 0.2325], ["As", 0.625, 0.875, 0.2325], ["Sb", 0.875, 0.625, 0.2325], ["Ga", 0.0087, 0.25, 0.186], ["Ga", 0.2413, 0.0, 0.186], ["Ga", 0.0087, 0.75, 0.186], ["Ga", 0.2413, 0.5, 0.186], ["Ga", 0.5087, 0.25, 0.186], ["Ga", 0.7413, 0.0, 0.186], ["Ga", 0.5087, 0.75, 0.186], ["Ga", 0.7413, 0.5, 0.186], ["As", 0.125, 0.125, 0.1395], ["Sb", 0.375, 0.375, 0.1395], ["As", 0.125, 0.625, 0.1395], ["Sb", 0.375, 0.875, 0.1395], ["As", 0.625, 0.125, 0.1395], ["Sb", 0.875, 0.375, 0.1395], ["As", 0.625, 0.625, 0.1395], ["Sb", 0.875, 0.875, 0.1395], ["Ga", 0.0055, 0.0039, 0.0956], ["Ga", 0.2437, 0.2468, 0.0928], ["Ga", 0.0122, 0.5026, 0.091], ["Ga", 0.2446, 0.7437, 0.0925], ["Ga", 0.5123, 0.0024, 0.0921], ["Ga", 0.7407, 0.2431, 0.0929], ["Ga", 0.5066, 0.5087, 0.0932], ["Ga", 0.7457, 0.7422, 0.0914], ["As", 0.1375, 0.3767, 0.0442], ["Sb", 0.3785, 0.1282, 0.0432], ["As", 0.1147, 0.8724, 0.0519], ["Sb", 0.3813, 0.6318, 0.0407], ["As", 0.6241, 0.3774, 0.0515], ["Sb", 0.8719, 0.1111, 0.0443], ["As", 0.6375, 0.8792, 0.0458], ["Sb", 0.8825, 0.6248, 0.0404], ["Ga", 0.9965, 0.261, 0.0074], ["Ga", 0.2328, 0.9882, 0.0092], ["Ga", 0.0118, 0.7692, 0.9955], ["Ga", 0.2786, 0.474, 0.9948], ["Ga", 0.4884, 0.2886, 0.0017], ["Ga", 0.7787, 0.958, 0.9928], ["Ga", 0.5136, 0.7792, 0.9975], ["Ga", 0.7748, 0.4543, 0.0051], ["O", 0.7068, 0.7168, 0.8044], ["O", 0.6952, 0.0094, 0.9477], ["Al", 0.8368, 0.1002, 0.5719], ["O", 0.6631, 0.8075, 0.6076], ["O", 0.1421, 0.8227, 0.8397], ["Al", 0.299, 0.4798, 0.7082], ["Al", 0.5595, 0.5247, 0.8616], ["O", 0.4899, 0.7479, 0.5491], ["O", 0.8278, 0.445, 0.691], ["Al", 0.0873, 0.4592, 0.7918], ["O", 0.3677, 0.1985, 0.8255], ["O", 0.3797, 0.9914, 0.5857], ["Al", 0.5925, 0.4551, 0.5563], ["Al", 0.6468, 0.7753, 0.8507], ["Al", 0.7627, 0.8016, 0.6481], ["O", 0.1207, 0.731, 0.6297], ["Al", 0.364, 0.967, 0.9321], ["Al", 0.9676, 0.9593, 0.615], ["O", 0.2596, 0.5224, 0.9401], ["Al", 0.6497, 0.3571, 0.9272], ["O", 0.6559, 0.583, 0.5732], ["O", 0.7258, 0.8327, 0.8959], ["O", 0.2837, 0.5332, 0.7602], ["O", 0.8915, 0.1403, 0.5243], ["O", 0.6132, 0.5783, 0.7446], ["O", 0.0177, 0.2134, 0.9514], ["Al", 0.699, 0.9789, 0.8862], ["Al", 0.3503, 0.0513, 0.8283], ["Al", 0.5517, 0.6233, 0.6966], ["O", 0.5687, 0.3645, 0.5999], ["Al", 0.9653, 0.6962, 0.6266], ["O", 0.6881, 0.3373, 0.7492], ["Al", 0.5836, 0.998, 0.7921], ["O", 0.9024, 0.6205, 0.8462], ["Al", 0.0806, 0.3357, 0.7], ["O", 0.4357, 0.007, 0.786], ["O", 0.6658, 0.6265, 0.8772], ["O", 0.2858, 0.6206, 0.5203], ["Al", 0.9731, 0.8712, 0.7547], ["Al", 0.632, 0.7298, 0.5638], ["O", 0.3384, 0.4088, 0.8662], ["Al", 0.2614, 0.2913, 0.849], ["O", 0.2314, 0.3338, 0.7085], ["O", 0.288, 0.9203, 0.736], ["O", 0.9653, 0.4436, 0.9178], ["O", 0.4201, 0.8343, 0.9521], ["O", 0.1182, 0.2207, 0.4961], ["Al", 0.7857, 0.1805, 0.8731], ["O", 0.4704, 0.3816, 0.7843], ["O", 0.1058, 0.9497, 0.6012], ["O", 0.5975, 0.2504, 0.9617], ["O", 0.8612, 0.9536, 0.5721], ["Al", 0.0443, 0.414, 0.5971], ["O", 0.9879, 0.2154, 0.7034], ["O", 0.2967, 0.7873, 0.5741], ["Al", 0.398, 0.0112, 0.6421], ["Al", 0.142, 0.643, 0.6719], ["O", 0.9256, 0.1102, 0.6186], ["O", 0.6935, 0.4824, 0.9543], ["O", 0.9993, 0.6255, 0.6842], ["O", 0.2119, 0.3781, 0.8067], ["O", 0.0089, 0.5576, 0.5965], ["Al", 0.2044, 0.6682, 0.7647], ["O", 0.7734, 0.2894, 0.9115], ["Al", 0.9134, 0.3163, 0.9298], ["O", 0.4037, 0.1906, 0.735], ["Al", 0.4569, 0.7211, 0.9162], ["O", 0.8336, 0.0349, 0.8733], ["Al", 0.3485, 0.4623, 0.8071], ["O", 0.8894, 0.8596, 0.9676], ["Al", 0.5878, 0.8712, 0.6997], ["Al", 0.8578, 0.7967, 0.9172], ["O", 0.1911, 0.4284, 0.5765], ["O", 0.3381, 0.8714, 0.4954], ["O", 0.0429, 0.4469, 0.7358], ["O", 0.4385, 0.574, 0.8269], ["O", 0.0791, 0.5341, 0.5078], ["O", 0.3882, 0.551, 0.6005], ["O", 0.6421, 0.9291, 0.7493], ["Al", 0.6052, 0.4515, 0.7718], ["O", 0.0316, 0.3379, 0.6447], ["O", 0.0088, 0.1864, 0.7876], ["O", 0.8904, 0.3359, 0.481], ["O", 0.8404, 0.5919, 0.7602], ["O", 0.4588, 0.0686, 0.9452], ["O", 0.4977, 0.7705, 0.864], ["Al", 0.3386, 0.2444, 0.6859], ["Al", 0.0409, 0.7082, 0.8433], ["O", 0.3068, 0.8801, 0.6509], ["O", 0.5486, 0.3937, 0.891], ["O", 0.9498, 0.8196, 0.8759], ["Al", 0.6942, 0.6205, 0.9315], ["O", 0.914, 0.84, 0.6417], ["Al", 0.638, 0.2261, 0.5327], ["O", 0.8874, 0.8727, 0.4846], ["O", 0.7696, 0.2384, 0.6585], ["O", 0.4946, 0.4986, 0.5203], ["O", 0.6942, 0.364, 0.5279], ["O", 0.838, 0.819, 0.7423], ["Al", 0.787, 0.9611, 0.7246], ["Al", 0.9444, 0.5695, 0.8966], ["O", 0.3056, 0.7536, 0.7943], ["Al", 0.7207, 0.3472, 0.6935], ["O", 0.97, 0.3416, 0.557], ["O", 0.643, 0.1235, 0.8851], ["Al", 0.1938, 0.6508, 0.9228], ["Al", 0.3753, 0.7074, 0.8405], ["O", 0.2121, 0.513, 0.6622], ["Al", 0.9188, 0.2274, 0.653], ["O", 0.5217, 0.981, 0.5288], ["Al", 0.3738, 0.6607, 0.5641], ["O", 0.7191, 0.9319, 0.6759], ["Al", 0.2167, 0.4877, 0.5233], ["O", 0.9541, 0.7403, 0.5601], ["O", 0.3959, 0.3823, 0.9693], ["Al", 0.7223, 0.2112, 0.7759], ["Al", 0.7374, 0.704, 0.7481], ["O", 0.7951, 0.2392, 0.8222], ["O", 0.3071, 0.7114, 0.8919], ["O", 0.6142, 0.5387, 0.6545], ["O", 0.1027, 0.799, 0.7586], ["Al", 0.9819, 0.6027, 0.5447], ["O", 0.0642, 0.0187, 0.8838], ["O", 0.8194, 0.6596, 0.6343], ["O", 0.6324, 0.9319, 0.8377], ["Al", 0.9451, 0.2729, 0.8233], ["Al", 0.2043, 0.8472, 0.6113], ["O", 0.5921, 0.1528, 0.7901], ["O", 0.7047, 0.17, 0.5788], ["O", 0.8448, 0.6516, 0.9299], ["O", 0.2167, 0.007, 0.812], ["Al", 0.2126, 0.8775, 0.784], ["Al", 0.9202, 0.5321, 0.7175], ["O", 0.1932, 0.2111, 0.8844], ["O", 0.6656, 0.1526, 0.4848], ["Al", 0.1819, 0.9482, 0.8634], ["O", 0.3135, 0.1039, 0.6737], ["O", 0.4724, 0.5742, 0.9106], ["O", 0.6694, 0.4846, 0.8202], ["O", 0.0798, 0.6306, 0.889], ["O", 0.3286, 0.9751, 0.8772], ["O", 0.9491, 0.2262, 0.8776], ["O", 0.8727, 0.344, 0.9864], ["Al", 0.9514, 0.1193, 0.7451], ["Al", 0.8308, 0.4093, 0.5477], ["Al", 0.735, 0.5461, 0.6211], ["O", 0.95, 0.9868, 0.7194], ["Al", 0.9848, 0.246, 0.5136], ["O", 0.1293, 0.7188, 0.9655], ["Al", 0.5913, 0.1164, 0.9375], ["O", 0.2397, 0.6952, 0.7091], ["Al", 0.9492, 0.9569, 0.8538], ["Al", 0.3336, 0.8139, 0.6989], ["O", 0.5814, 0.3136, 0.6751], ["Al", 0.4841, 0.0875, 0.5687], ["O", 0.4376, 0.5094, 0.6925], ["Al", 0.3921, 0.4504, 0.916], ["O", 0.1053, 0.6092, 0.8016], ["O", 0.796, 0.11, 0.7466], ["Al", 0.6273, 0.2306, 0.6271], ["O", 0.7282, 0.775, 0.5226], ["Al", 0.5079, 0.4266, 0.6487], ["Al", 0.289, 0.4551, 0.6179], ["O", 0.4777, 0.9738, 0.6905], ["O", 0.2972, 0.3991, 0.4889], ["O", 0.8029, 0.4289, 0.6005], ["O", 0.9585, 0.9468, 0.801], ["Al", 0.0689, 0.1602, 0.9023], ["O", 0.229, 0.9829, 0.954], ["O", 0.5184, 0.1196, 0.6223], ["O", 0.9717, 0.4128, 0.8189], ["O", 0.4723, 0.7567, 0.7008], ["Al", 0.4025, 0.879, 0.5456], ["Al", 0.8597, 0.8379, 0.5391], ["O", 0.8692, 0.5334, 0.5198], ["Al", 0.7857, 0.5864, 0.8148], ["O", 0.6754, 0.7342, 0.6966], ["Al", 0.4628, 0.2309, 0.7833], ["Al", 0.379, 0.0393, 0.7262], ["O", 0.3674, 0.3463, 0.6444], ["O", 0.4948, 0.2048, 0.5369], ["O", 0.5932, 0.7106, 0.9545]]}, "definitions": "The barrier for holes is the channel's valence edge less the insulator's, and that for electrons is the insulator's conduction edge less the channel's. By our own rule, the glass's valence edge passes over one filled level for every 20 anions, which in oxides usually puts it 0.2 to 0.7 eV under the highest, and with nitrogen can put it further. Its conduction edge passes over up to as many empty levels that are spread over fewer than ten atoms.", "run_times": ["r²SCAN and HSE06 on the channel's crystal in our DFT code (8 atoms): 91 s on 16 vCPUs (AMD EPYC).", "melt, quench and vibrations of the glass with PET-MAD, 6 runs (125 atoms): 1,840 to 2,189 s each on 4 vCPUs (Intel Xeon).", "r²SCAN relaxation of the glass in our DFT code, 6 runs (125 atoms): 111 to 282 s each on 16 vCPUs (AMD EPYC, Intel Xeon).", "levels of the glass in our DFT code, once with HSE06 and twice with dielectric-dependent PBE0, 6 runs (125 atoms): 141 to 354 s each on 16 vCPUs (AMD EPYC, Intel Xeon).", "melt and quench of the insulator on the channel with PET-MAD, 10 runs (270 atoms): 1,065 to 2,149 s each on 16 vCPUs (AMD EPYC, Intel Xeon).", "r²SCAN relaxation of the stack in our DFT code, 10 runs (270 atoms): 179 to 765 s each on 16 vCPUs (AMD EPYC, Intel Xeon)."]}